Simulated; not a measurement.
{"material": "amorphous Ti₅₀Al₂₀Te₃₀ oxide", "nominal_atomic_percent": {"Al": 6.9, "O": 65.52, "Te": 10.34, "Ti": 17.24}, "how_its_cells_were_made": "The learned potential PET-MAD-S 1.6 cooled 6 melts of about 98 atoms (starting temperature 3200 to 3600 K) at 69 to 80 K/ps, with its pressure corrected to DFT's, to 45% of their starting temperature, and then to 300 K in a few ps. VASP, in r²SCAN+rVV10 without spin, then relaxed each glass's atoms and volume at 0 K. Springs kept the hot anions from pairing. So fast a quench leaves more disorder than a real glass has, and the composition may really crystallise or unmix.", "cell": "Number 6 of 6. One cell's values scatter about the glass's.", "atoms_in_the_cell": {"Al": 6, "O": 63, "Te": 10, "Ti": 17}, "structure": {"method": "A learned potential's quench, last relaxed in r²SCAN+rVV10 by our DFT code.", "cubic_cell_side_angstrom": 10.878, "positions_angstrom": {"Al": [[2.69, 5.6, 2.12], [10.3, 7.12, 6.75], [6.72, 1.08, 5.27], [1.16, 1.76, 2.43], [0.06, 6.54, 1.61], [2.89, 0.74, 6.82]], "O": [[0.55, 2.71, 7.45], [1.59, 0.07, 10.77], [2.26, 8.93, 4.23], [5.51, 8.92, 2.9], [7.58, 8.07, 10.58], [7.45, 10.54, 5.95], [1.02, 5.55, 2.99], [3.56, 10.03, 6.42], [8.46, 0.52, 8.51], [6.02, 7.0, 8.32], [4.6, 3.4, 5.06], [6.43, 6.42, 3.36], [0.88, 8.18, 1.98], [3.68, 6.71, 10.05], [2.48, 3.76, 10.03], [10.32, 6.64, 4.93], [2.13, 6.26, 5.48], [2.81, 5.11, 7.91], [9.77, 1.12, 6.15], [5.09, 4.54, 9.55], [3.76, 4.29, 1.36], [1.64, 0.84, 5.62], [9.08, 7.13, 2.32], [5.76, 2.97, 2.7], [4.9, 4.99, 6.84], [9.91, 5.09, 1.13], [3.78, 9.47, 0.45], [9.5, 9.96, 10.64], [6.44, 0.43, 1.79], [4.42, 7.71, 5.12], [8.44, 5.79, 9.52], [0.13, 5.49, 7.23], [5.35, 0.46, 4.38], [1.3, 0.0, 2.55], [10.2, 7.29, 0.09], [1.74, 3.68, 5.31], [9.92, 7.79, 8.41], [7.17, 4.26, 7.96], [1.63, 6.02, 0.68], [0.07, 10.25, 8.5], [7.64, 9.09, 8.3], [3.62, 7.75, 7.58], [7.1, 5.28, 0.59], [1.6, 8.38, 10.0], [10.83, 4.15, 9.55], [10.05, 3.8, 5.47], [3.51, 2.35, 7.11], [6.13, 2.81, 0.05], [7.82, 2.08, 4.32], [4.73, 10.1, 8.86], [0.82, 8.26, 6.5], [2.36, 0.58, 8.51], [3.96, 1.48, 10.79], [0.4, 2.42, 0.99], [3.75, 5.34, 3.56], [8.47, 6.77, 6.73], [3.49, 7.22, 2.01], [2.72, 2.41, 2.93], [8.54, 3.09, 10.11], [10.8, 2.2, 3.68], [8.47, 4.87, 3.71], [8.68, 2.74, 1.9], [6.32, 2.16, 6.6]], "Te": [[7.74, 10.07, 9.96], [9.05, 10.43, 6.95], [6.42, 3.99, 6.23], [1.56, 5.34, 9.52], [4.87, 10.64, 2.71], [9.99, 3.93, 7.65], [0.66, 0.92, 9.38], [0.65, 9.38, 3.4], [8.25, 6.71, 3.98], [4.98, 9.07, 7.28]], "Ti": [[8.36, 6.58, 0.43], [7.1, 4.24, 9.89], [4.15, 3.37, 10.74], [4.09, 3.52, 3.3], [4.48, 6.02, 8.51], [7.89, 7.15, 8.38], [3.25, 3.91, 6.4], [0.41, 2.09, 5.56], [9.09, 3.14, 3.77], [3.42, 10.81, 10.12], [10.7, 8.64, 9.81], [2.47, 8.03, 5.92], [4.77, 7.18, 3.5], [0.77, 5.31, 4.82], [2.89, 7.87, 0.34], [9.9, 3.46, 0.45], [6.88, 2.24, 1.59]]}}, "density": {"method": "The volume that VASP's r²SCAN+rVV10 gave after the learned potential's quench.", "known_error": "It was 4% from the measured density (root mean square) in 45 oxide glasses and dense films.", "g_per_cm3": 4.2}, "thermal_conductivity": {"method": "Calculated by the harmonic theory of Allen and Feldman, in r²SCAN+rVV10 without spin, by our plane-wave PAW DFT code. That relaxed the cell's atoms again at its volume, to 0.003 eV/Å, and found its force constants by perturbation theory, at 500 eV and Γ. They were interpolated to 4×4×4 wavevectors, with the long-ranged forces of the Born charges. A mode's diffusivity sums its couplings to the others by the heat flux, and we gave that sum's delta function a Gaussian's standard deviation of 1.2 meV, which is four spacings of the lower half of the modes. The modes have Bose–Einstein statistics, and the structure is frozen at every temperature. Anharmonicity, the long free paths of sound waves, any electrons' heat and a film's interfaces are left out.", "known_error": "It usually reads low, and it failed its check on films. For about 55 bulk oxide glasses at room temperature, it gave a median 0.8 of the measured value, and 0.65 to 1.1 for eight in ten. About a quarter of those were measured as diffusivities, which we multiplied by our own heat capacities. For 19 oxide and nitride films the median was 0.8 too, but that range was 0.5 to 1.6, and it predicted the changes between one laboratory's films no better than assuming none. In–Zn and In–Ga–Zn oxides read 0.45 to 0.75, and no oxide of Hf or Zr could be checked. Other temperatures are nearly unchecked, and the cold values can be much lower still, as Si₃N₄'s was at 100 K.", "at_300_k_w_per_m_k": 0.795, "along_x_y_and_z_at_300_k_w_per_m_k": [0.821, 0.73, 0.833], "by_temperature_w_per_m_k": {"100 K": 0.376, "150 K": 0.534, "200 K": 0.649, "250 K": 0.733, "300 K": 0.795, "400 K": 0.875, "500 K": 0.921, "600 K": 0.95}}, "dielectric_response": {"method": "Perturbation theory in r²SCAN+rVV10 by our DFT code, on a shifted 2×2×2 mesh, with the ions' part from the harmonic modes at Γ. One soft mode can dominate that part in a cell.", "known_error": "These weren't themselves checked against measurements. In 356 oxide cells both constants were a median 2% above those of a method in VASP, whose static constant erred by about 25% against measured oxides. That one was 1.6 to 1.8 times too high for five of nine films with much La or Zr, and only 0.4 to 0.6 of the four highest measured constants, those of Nb₂O₅, SrTa₂O₆, LaLuO₃ and a bismuth borate.", "electronic_dielectric_constant": 4.36, "static_dielectric_constant": 17.8, "mean_born_charges_e": {"Al": 3.32, "O": -2.29, "Te": 4.12, "Ti": 4.88}}, "run_times": ["r²SCAN+rVV10 relaxation, perturbation theory with a field and Allen–Feldman sums in our DFT code (96 atoms): 586 s on 16 vCPUs (AMD EPYC)."]}